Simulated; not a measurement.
{"formula": "NaWF6", "space_group": "P-1", "property": "magnetic ground state among collinear orders", "method": {"name": "r²SCAN+U+rVV10 (U = 3 eV on W)", "program": "dft", "known_error": "On oxides and halides with a U in our tests, it told rightly whether a magnet has a net moment or is an antiferromagnet in 158 of 184, missed measured ordered moments by 0.3 μB on average, and gave an order to 10 of 11 that really have none. Its competing phases and elements may have used any of our builds. Put on one zero, their energies agreed within 0.13 meV per atom in nine of ten, but about one magnetic run in fifty ended in another state."}, "notes": ["The moments are spins alone, and a site's is that within a sphere whose radius is about 0.4 of its atom's shortest bond. That holds only a third to three quarters of a 4d or 5d ion's spin.", "The values with spin–orbit coupling rest on a further run, with no atom moved and the spins started along c. All the others leave it out.", "The magnetic orders were compared without spin–orbit coupling, which is strong on W, and can change which is lowest.", "A U can give moments to a compound with one d electron that really has none, as it does the metal SrVO₃, and VO₂, whose ions really pair.", "With a U, an order of the d orbitals can distort a crystal far more than it really does."], "caution": "Some of these results are doubtful; see the notes after them.", "structure": {"cell": {"a": 4.664, "b": 5.037, "c": 5.281, "alpha": 100.89, "beta": 90.16, "gamma": 113.22}, "sites": [["Na", "1a", 0, 0, 0], ["W", "1h", 0.5, 0.5, 0.5], ["F", "2i", 0.1589, 0.4616, 0.2742], ["F", "2i", 0.2377, 0.2437, 0.698], ["F", "2i", 0.4778, 0.1532, 0.2621]], "relaxed_in": "r²SCAN+U+rVV10 (U = 3 eV on W)", "starting_structure": "a calculated one from the Alexandria database"}, "values": {"magnetic_order": "antiferromagnetic", "kind_of_order_is_decided_in_this_method": true, "net_moment_μB_per_formula_unit": 0.0, "site_moments_μB": {"W": [0.43, -0.43]}, "with_spin_orbit": {"sizes_of_spin_moments_μB": {"W": 0.42}}, "without_it_on_the_same_k_points": {"sizes_of_spin_moments_μB": {"W": 0.44}}, "list_of_orders": [{"order": "the ground state's order (spins opposed in all of the W–W pairs at 4.66 Å, all at 5.04 Å and none at 5.28 Å)", "energy_meV_per_magnetic_atom": -1.1}, {"order": "spins opposed in all of the W–W pairs at 4.66 Å, all at 5.04 Å and all at 5.28 Å", "energy_meV_per_magnetic_atom": -1.1}, {"order": "spins opposed in all of the W–W pairs at 4.66 Å, none at 5.04 Å and none at 5.28 Å", "energy_meV_per_magnetic_atom": -1.0}, {"order": "spins opposed in all of the W–W pairs at 4.66 Å, none at 5.04 Å and all at 5.28 Å", "energy_meV_per_magnetic_atom": -1.0}, {"order": "parallel spins", "energy_meV_per_magnetic_atom": 0}]}, "ground_state": {"method": "r²SCAN+U+rVV10", "program": "dft", "energy_above_hull_meV_per_atom": 0}, "notes_on_the_results": {"notes": ["By their coarse meshes of k-points, the list's energies can be several meV off.", "The crystal's relaxation began in space group C2/m with 8 atoms in the primitive cell, and didn't keep that symmetry.", "Spins are opposed in all of the W–W pairs at 4.66 Å and in all at 5.04 Å. The spins form alternating (1 −1 0) layers, 4.0 Å apart.", "This is the lowest state found from 13 collinear starts. The list's distances and energies, per W, are from rougher runs with fewer k-points, on the structure relaxed from parallel spins. With the two compared states relaxed and with the full k-points, this state lies 1.1 meV per W below parallel spins. The list leaves out further states, from −0.1 up.", "The electrons with a U may settle in several states, and this is the lowest that a search found in this cell. The orbitals with a U have less symmetry than the starting structure, and the atoms were free to follow.", "The gap in r²SCAN+U+rVV10 may be too narrow, but a U on Mo or W can also open a gap in a crystal that is really a metal."]}}